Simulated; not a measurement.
{"formula": "HfMnNiAl5", "space_group": "I4mm", "property": "optical response and colour of a metal", "method": {"name": "r²SCAN", "program": "dft", "known_error": "In our tests on 21 metals, its reflectance near 633 nm missed the measured one by 4 percentage points in the median, but by 19 to 28 in copper, TiN and AuAl₂, and in an earlier test by 38 in VN."}, "notes": ["The spectrum is that of independent particles, without local fields or spin–orbit coupling. The free electrons' damping isn't calculated, but taken as 0.1 eV. The transitions between bands are smeared by 0.1 eV, and their lifetimes, which would smooth peaks and dips, are left out.", "A reflectance is a flat surface's at normal incidence, and the colour is that of its mirror reflection in daylight. They and ε are means over polarisations. The film is free-standing and has that mean ε, and the sunlight is AM1.5G. The sphere is far smaller than the wavelength, and a value for a range is a mean over photon energy.", "These are the figures of the magnetic order that is given, and can change much with that order. The plasma energy and colour can be far off if the moments are false.", "The lowest plasmon is taken as the first energy at which ε₁ rises through zero with an ε₂ under 2, or under 5 if that zero is sharp. The strongest peak of energy loss can lie far higher. Over 8 eV ε₁ often grazes zero, so the plasmon can be many eV wide, and another zero could have counted. Its energy hasn't been tested against measurement.", "The remaining notes are on the crystal's structure and ground state.", "r²SCAN can give a metal moments that are too large, or that the real one lacks, and can choose the wrong order."], "structure": {"cell": {"a": 3.987, "c": 14.912}, "sites": [["Hf", "2a", 0, 0, 0], ["Mn", "2a", 0, 0, 0.2406], ["Ni", "2a", 0, 0, 0.7548], ["Al", "2a", 0, 0, 0.4924], ["Al", "4b", 0, 0.5, 0.1386], ["Al", "4b", 0, 0.5, 0.354]], "relaxed_in": "r²SCAN", "starting_structure": "a calculated one from the Open Quantum Materials Database"}, "values": {"unscreened_plasma_energy_of_free_electrons_eV": 3.39, "least_unscreened_plasma_energy_over_polarisations_eV": 2.74, "polarisation_of_plasmon_and_onset": "across c", "lowest_plasmon_eV": 17.16, "interband_onset_eV": null, "reflectance_percent": {"450 nm": 50, "550 nm": 54, "633 nm": 57, "650 nm": 57}, "permittivity_at_633_nm": {"ε1": 1.9, "ε2": 26}, "interband_ε2": {"0.5 eV": 34, "0.75 eV": 29, "1 eV": 37, "1.25 eV": 33, "1.5 eV": 29, "2 eV": 25, "3 eV": 18, "5 eV": 11}, "colour_CIELAB": {"L*": 79, "a*": 0, "b*": 4, "C*": 4}, "sunlight_absorbed_by_an_opaque_piece_percent": 44, "daylight_through_a_10_nm_film_percent": 20, "width_of_hyperbolic_range_eV": 0.0, "absorption_of_a_small_sphere_in_water_um2_per_um3": {"400 to 700 nm": 12, "700 to 1350 nm": 4.1}, "mean_interband_ε2_from_800_to_2500_nm": 32}, "ground_state": {"method": "r²SCAN", "program": "dft", "energy_above_hull_meV_per_atom": 60, "magnetic_order": "ferromagnetic"}, "notes_on_the_results": {"notes": ["The free electrons' plasma energy is 3.39 eV (3.7 across c and 2.7 along c). The plasmon is given for light polarised across c, where the crystal conducts best. That polarisation's ε₁ first rises through zero at 0.72 eV, but with an ε₂ of 29 that is too damped to count as a plasmon. The lowest zero that is sharp, or has little loss, is the plasmon at 17.16 eV.", "Up to 8 eV, the mean ε₂ of the transitions between bands has a local peak of 37 at 1.0 eV. For light polarised across c, the ε₂ of the transitions between bands is already over 1 at 0.3 eV, the lowest energy that is looked at, so no onset is given. A clear window, in which it stays under 1 just above the plasmon, is looked for only where the plasmon lies under 5 eV.", "The absorption of a small sphere of it in water has no strong, clear peak between 0.5 and 5 eV, but rises to 49 μm² per μm³ by 5 eV. The sphere's plasmon needs ε₁ near −3.5 and a small ε₂.", "From 2.84 eV to 4.14 eV, ε₁ is negative for one polarisation and positive for another, and that is the widest of several such stretches. But to count as hyperbolic it has to be larger in size than ε₂ in both, and no such range is 0.05 eV wide. Within that stretch it comes nearest at 3.17 eV, where ε is 1.8 + 17i across c and −2.3 + 22i along c."]}, "run_times": {"this_property": ["r²SCAN single point with independent-particle optics (8 atoms, 784 k-points, 392-point k-mesh for the optics, 92 bands, k·p interpolation between the k-points, spin-polarised): 2.4 min on 4 vCPUs (AMD EPYC)."]}}